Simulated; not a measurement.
{"film": "amorphous In–Zn oxide (In:Zn = 2:1)", "defect": "one H in an oxygen vacancy", "method": "Plane-wave PAW DFT in VASP 6.6.1, with the potentials In_d, Ga_d_GW, Zn, O and H, at 450 eV, in a periodic amorphous cell of about 72 metal atoms, made self-consistent at the one k-point (¼, ¼, ¼). Each run begins with a rough one in PBEsol, which in a charged cell gives a BRMIX warning, as it starts from neutral atoms. Every run is a single point at a structure that r²SCAN relaxed in our DFT code, in a cell that a learned potential had quenched. A defect's structure is a minimum from a search about one site. It needn't be the lowest there, nor its charge the stable one. The cell has one defect for about 100 O, and a uniform background cancels any charge. Its O are matched to the perfect film's by the least movement, which also names any vacant site, and a distance from the defect is from the nearest of that site and its H. r²SCAN and LAK are meta-GGAs, and HSE06 is a screened hybrid. A quadrupole coupling, as NMR sees it, is C_Q = eQV_zz/h, where V_zz is the largest principal value in size of the electric field gradient at the nucleus, with the atoms at rest and no spin. η is that tensor's asymmetry, from 0 to 1, and near 1 the sign of C_Q means little. Q is 2.85783 for ²H, −25.58 for ¹⁷O, 772 for ¹¹⁵In, 107 for ⁷¹Ga and 122 for ⁶⁷Zn, in mb (Pyykkö, Mol. Phys. 116, 1328, 2018), the last good to 8%. The cores are frozen, so their polarisation is left out. The atoms described are any H, any hydroxyl's O, the nearest metal to any H on metal and, where electrons are trapped, the nearby metal or pair of metals whose spheres gain most s electrons in r²SCAN. Beside an H, those must also match the metals that hold the electrons in our DFT code. If that leaves no O or no metal, the most changed one is added, which is that within 4 Å whose 1s level the defect moves most, up or down. In, Ga and Zn count as bonded to O within 2.65, 2.35 and 2.5 Å, and to H within 2.45, 2.2 and 2.25, and H to O within 1.3.", "film's_making": "The film is modelled by 8 cubic, periodic and stoichiometric cells of 168 atoms, with no surface and no hydrogen of their own. A learned potential cooled each from a melt, at 30 K/ps from 1,900 to 700 K, at no pressure. Most compositions were cooled more slowly, but those like this one then tend to crystallise. r²SCAN relaxed the cells to zero pressure, though a cube keeps a shear stress of about 1 GPa, and aged them: it put a vacancy (neutral, and +2) or a proton at each O, or a hydride beside each metal atom, relaxed, undid that and relaxed again, and kept any form that was over 0.04 eV lower with no O–O or metal–metal bond. A wider search can still find lower ones. A sputtered or ALD film isn't made so, and its structure may differ.", "known_errors": "Against PySCF's r²SCAN with all electrons in 11 small molecules, the gradients at In, Ga and Zn were on average 10 to 12% too small with the usual potentials, and 2 to 4% with semicore ones, which free the next s and p shells. With either they were about 4% too small at O, and 3% too large at H. In four cells of amorphous InGaZnO₄, semicore potentials raised In's by 10%, Ga's by 9% and Zn's by 4%. No value here is corrected for that. In five defects' cells with the usual potentials, a cutoff of 600 eV or four k-points moved an element's in r²SCAN by under 1% on average. No larger cell was tried, and no second code has repeated a film.", "lab_check": "Against seven measured couplings of Zn, Ga and O in crystalline oxides and hydroxides, r²SCAN's median miss was 20%, which misses our bar of 15%, LAK's 20% and HSE06's 18%. r²SCAN's were 20 to 26% too small at three Ga, 43% at the one Zn, and up to 17% too large at three O. With semicore potentials, which we tried afterwards, its median miss was 18%. We found none at In or H, or in a film.", "series": "Quadrupole couplings: single H atoms in oxygen vacancies in amorphous In–Zn oxide (In:Zn = 2:1)", "cell": {"name": "cell 2, site 166", "atoms_with_no_defect": "In48 Zn24 O96", "side_Å": 13.0, "film's_density_g/cm³": 6.48}, "charge": "+1", "hydrogen_is": "H on metal", "metals_about_the_vacant_site_in_the_perfect_film": "In3Zn", "atoms_within_4_Å_of_the_defect_or_described_below,_by_their_numbers_in_this_cell,_xyz_in_Å": "the vacant site: -0.08 -0.36 0.01; H 167: 0.00 0.00 0.00; Zn 65: -0.73 0.91 -1.12; In 29: -0.29 -0.95 2.00; In 11: 1.96 0.66 0.50; O 116: 1.86 -1.37 0.92; O 112: -1.30 -0.76 -2.15; In 35: -1.34 -2.48 -0.95; O 101: 0.96 0.67 2.45; O 91: -0.67 -2.84 0.99; O 161: -2.34 -0.33 1.77; O 105: -2.02 2.20 -0.25; O 95: 1.26 2.71 0.46; O 123: 2.65 1.17 -1.37; O 140: 0.53 -3.15 -1.52; O 149: -0.29 2.49 -2.24; In 12: 1.43 -3.40 0.46; Zn 51: 0.19 3.79 -0.85; In 38: 0.98 2.75 2.57", "nuclei": [{"nucleus": "²H of atom 167", "is": "an H on metal", "neighbours_(and_how_many_O_each_metal_has)": "Zn at 1.62 Å (3 O), In at 2.13 Å (5 O), In at 2.23 Å (5 O); nearest O at 2.49 and 2.62 Å", "C_Q_MHz": {"r²SCAN": 0.058, "LAK": 0.059, "HSE06": 0.059}, "η": {"r²SCAN": 0.45, "LAK": 0.47, "HSE06": 0.47}}, {"nucleus": "¹⁷O of atom 116", "is": "the most changed O within 4 Å", "neighbours_(and_how_many_O_each_metal_has)": "In at 2.07 Å (5 O), In at 2.12 Å (6 O), In at 2.14 Å (5 O), In at 2.45 Å (5 O)", "from_the_defect_Å": 2.38, "in_the_perfect_film": "In at 2.07 Å (6 O), In at 2.09 Å (5 O), In at 2.11 Å (6 O)", "moved_from_there_Å": 0.87, "in_the_perfect_film_in_r²SCAN": {"C_Q_MHz": 2.65, "η": 0.53}, "C_Q_MHz": {"r²SCAN": -2.35, "LAK": -2.16, "HSE06": -2.53}, "η": {"r²SCAN": 0.94, "LAK": 0.85, "HSE06": 0.98}}, {"nucleus": "⁶⁷Zn of atom 65", "is": "the nearest metal to an H on metal", "neighbours": "O at 1.99, 2.02 and 2.04 Å; H at 1.62 Å; nearest metal In at 2.90 Å", "from_the_defect_Å": 1.62, "in_the_perfect_film": "O at 1.91, 1.97, 2.04 and 2.07 Å; nearest metal In at 2.85 Å", "moved_from_there_Å": 0.07, "in_the_perfect_film_in_r²SCAN": {"C_Q_MHz": -27.2, "η": 0.98}, "C_Q_MHz": {"r²SCAN": -20.5, "LAK": -20.9, "HSE06": -21.4}, "η": {"r²SCAN": 0.94, "LAK": 0.95, "HSE06": 0.9}}], "other_atoms_within_4_Å": {"columns": "the atom (and its neighbours), its distance from the defect in Å, C_Q in MHz in the perfect film in r²SCAN, the same here in r²SCAN, LAK and HSE06, and η here in r²SCAN", "rows": ["In 29 (5 O and 1 H, was 5 O) 2.08 227 198 197 207 0.49", "In 11 (5 O and 1 H, was 6 O) 2.13 278 283 280 296 0.82", "O 112 (In2Zn2) 2.51 -3.22 3.32 3.14 3.43 0.58", "In 35 (4 O, was 5 O) 2.64 213 362 357 382 0.80", "O 101 (In3) 2.72 3.15 -4.19 -3.83 -4.46 0.74", "O 91 (In3Zn) 2.73 -2.09 -1.52 -1.49 -1.58 0.16", "O 161 (In2Zn) 2.86 5.31 5.31 4.92 5.61 0.48", "O 105 (In2Zn, was In3Zn) 3.00 1.90 1.24 1.12 1.31 0.94", "O 95 (In3Zn) 3.02 3.02 3.28 3.08 3.45 0.63", "O 123 (In2Zn) 3.21 2.63 2.81 2.56 3.02 0.06", "O 140 (In3Zn) 3.24 2.85 3.28 3.01 3.53 0.74", "O 149 (In2Zn2) 3.36 2.42 2.27 2.11 2.30 0.45", "In 12 (6 O) 3.43 66 -100 -98 -105 0.85", "Zn 51 (4 O) 3.89 -17.6 -17.4 -17.7 -18.0 0.31", "In 38 (5 O) 3.89 -115 -180 -180 -191 0.07"]}, "run_times": ["r²SCAN ground state, with core levels and field gradients, in VASP, 2 runs (168 atoms): 731 to 934 s each on 16 vCPUs (AMD EPYC, Intel Xeon).", "LAK ground state, with core levels and field gradients, in VASP (168 atoms): 987 s on 16 vCPUs (Intel Xeon).", "HSE06 ground state, with core levels and field gradients, in VASP (168 atoms): 3,276 s on 16 vCPUs (AMD EPYC)."]}